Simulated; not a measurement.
{"formula": "Mg14NiFeO16", "space_group": "P4/mmm", "property": "Bader charges", "method": {"name": "r²SCAN+U (U = 2.4 eV on Ni and 2.5 eV on Fe), with Bader's analysis of the density", "program": "our DFT code", "known_error": "In our tests on over 100 crystals, our DFT code's and VASP's mean charges of an element differed by 0.01 e in the median, and by about 0.3 e at most, in perchlorates, where our DFT code's match a calculation with all the electrons."}, "notes": ["Sites are numbered by element in the order of the structure's list, and are given only where an element's atoms differ by 0.05 e or more.", "A Bader charge is not an oxidation state: in a salt it's usually smaller, and in an alloy it also counts how the atoms share the space.", "Our own script averages the atoms' charges, and gives any maximum of the density on a bond between two like atoms of a non-metal or metalloid to those atoms.", "The remaining notes are on the crystal's structure and ground state.", "In our tests on oxides, the gap in r²SCAN with a U missed measured ones by 0.5 eV on average, and was about as often too wide as too narrow.", "r²SCAN+U can choose the wrong magnetic order, or give one to a crystal that really has none."], "caution": "The crystal's structure or ground state is in some doubt; see the notes after the results.", "structure": {"cell": {"a": 8.44, "c": 4.2}, "sites": [["Mg", "2e", 0, 0.5, 0.5], ["Mg", "4k", 0.2495, 0.2495, 0.5], ["Mg", "4l", 0.2485, 0, 0], ["Mg", "4n", 0.2471, 0.5, 0], ["Ni", "1b", 0, 0, 0.5], ["Fe", "1d", 0.5, 0.5, 0.5], ["O", "1a", 0, 0, 0], ["O", "1c", 0.5, 0.5, 0], ["O", "2f", 0, 0.5, 0], ["O", "4j", 0.2502, 0.2502, 0], ["O", "4m", 0.2502, 0, 0.5], ["O", "4o", 0.2436, 0.5, 0.5]], "relaxed_in": "r²SCAN+U (U = 2.4 eV on Ni and 2.5 eV on Fe)", "starting_structure": "a calculated one from the Materials Project"}, "values": {"mean_charges_e": {"Mg": 1.74, "Ni": 1.24, "Fe": 1.39, "O": -1.69}, "charges_of_unlike_sites_e": {"O1": -1.59, "O2": -1.62, "O3": -1.74, "O4": -1.74, "O5": -1.66, "O6": -1.69}, "mean_basin_volumes_Å3": {"Mg": 4.5, "Ni": 8.7, "Fe": 9.0, "O": 13.7}}, "ground_state": {"method": "r²SCAN+U", "program": "our DFT code", "energy_above_hull_meV_per_atom": 10, "magnetic_order": "antiferromagnetic"}, "notes_on_the_results": {"notes": ["The remaining notes are on the crystal's structure and ground state.", "The lowest calculated mixture of competing phases rests on the fitted energy of Ni, with which that metal's compounds are usually off by 0.1 eV for each of its atoms, and seldom by over 0.3. Alloys and other metal-rich compounds of Ni are left out in r²SCAN+U, and one of them might lower the mixture."]}, "run_times": {"this_property": ["Our DFT code, r²SCAN+U single point with Bader charges (64 atoms, 5×5×5 k-mesh, spin-polarised): 85 s on 16 vCPUs (Intel Xeon)."]}}